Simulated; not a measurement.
{"title": "Se in place of P, by its depth in InP(110)", "sort": "surface segregation", "process": "epitaxy on InP from the vapour, or its doping, pretreatment or contamination", "equation": "Se (deep) + P (shallow) → Se (shallow) + P (deep)", "surface": "InP(110): unreconstructed, and the face of cleavage rather than the usual one of growth. It is clean.", "series": [{"series": "surface segregation, as the dopant changes (its sublattice: anion sites; crystal: InP; face: (110); cover: none)", "what_changes": "the dopant", "here": "Se"}, {"series": "surface segregation, as the face changes (dopant: Se; its sublattice: anion sites; crystal: InP; cover: none)", "what_changes": "the face", "here": "(110)"}, {"series": "surface segregation, as the crystal changes (dopant: Se; its sublattice: anion sites; face: (110); cover: none)", "what_changes": "the crystal", "here": "InP"}], "method": {"slab": "The slab has 9 atomic layers, and was built at the bulk's r²SCAN+rVV10 lattice constants. Its lowest layer is held, as is the underside's ending of H. The top's reconstruction and cover were chosen, and weren't tested against others. The dopant was relaxed from the lattice's sites, and from those with four neighbours in the lattice also with one bond stretched. No other form, such as an interstitial, was searched for. For this record DFT relaxed all but the 24 held atoms of the slab's 120 (In₅₄P₅₃H₁₂Se), in a periodic cell of 12.49 by 11.77 Å at 90° (1.47 nm²) that is 30 Å high.", "dft": "Plane-wave PAW DFT in our DFT code, with a cutoff of 510 eV (around which the plane waves fade out), a 2×2 mesh of k-points shifted from Γ by 0.5 and 0.5 of a step, Gaussian smearing of 0.02 eV and a dipole correction. Structures were converged on r²SCAN+rVV10's own forces, to 0.03 eV/Å unless a doubt says otherwise, by our optimiser, in which a learned potential only chooses the next point. Each energy is then a single point with a search for lower electronic states, magnetic ones included. The values in HSE06-D3(BJ), rev-vdW-DF2 and RPBE are such single points on r²SCAN+rVV10's structures, and not those methods' own minima or saddles. RPBE has no dispersion term, so can put a state that dispersion binds, as it does a large adsorbed molecule, far too high.", "search": "Each slab was relaxed by DFT from the built lattice, with no search for rebuilt forms, so a lower form may exist.", "warnings": "The optimiser's points go through the program's interface for dynamics, which can warn of a trajectory's energy whenever the search jumps to an unrelated structure. A real change of electronic state at a given structure shows against its single point, and is then listed as a doubt."}, "known_errors": ["This sort of step missed our check against measurements. Against 6 measured segregation enthalpies on Si(001) and Ge(001), r²SCAN+rVV10 was off by 0.29 eV on average (53% of their mean size), and too low in 4. On the same structures the error was 0.30 eV (53%) in HSE06-D3(BJ), 0.26 eV (47%) in rev-vdW-DF2, 0.28 eV (51%) in RPBE. Of 9 differences over 0.3 eV between those cases, r²SCAN+rVV10 had the right sign in 8, and was off by 0.39 eV (72%) on average. The references are all one laboratory's, from growth that may not have reached equilibrium, and no compound was checked.", "On our structures, mostly of non-metals, VASP's single points repeated 133 of r²SCAN+rVV10's barriers to 0.008 eV on average (1% of their mean size), and 159 reaction energies to 0.012 eV (1%). A finer k-mesh moved such values by under 0.01 eV on average (under 1%), and by 0.17 eV at most.", "Segregation energies can depend more on the k-mesh than that average, where the dopant gives a carrier. A dopant can also give its carrier to the surface's own states, and its energy then needn't have levelled off by the deep reference's layer.", "Energies are electronic ones, extrapolated to no smearing, with no zero-point, thermal or entropy terms and no spin–orbit coupling. They hold for this slab and coverage, and the slab's size wasn't varied for this case."], "values": [{"quantity": "segregation energy to the top atomic layer", "definition": "The neutral slab's energy with the Se atom there, less that with it in the sixth atomic layer, so it's negative where the shallower site is favoured. There is one Se atom to 147 Å² of the face, so neither state is the dilute bulk's.", "eV": {"r²SCAN+rVV10": -1.12, "HSE06-D3(BJ)": -1.23, "rev-vdW-DF2": -0.86, "RPBE": -0.87}, "agreement": "The slab's 3 methods with dispersion agree on the sign, and span 0.37 eV, or 33% of r²SCAN+rVV10's value. RPBE, without dispersion, has the same sign as r²SCAN+rVV10."}, {"quantity": "segregation energy to the second atomic layer", "definition": "As for the value before, at this site.", "eV": {"r²SCAN+rVV10": -0.53, "HSE06-D3(BJ)": -0.59, "rev-vdW-DF2": -0.34, "RPBE": -0.39}, "agreement": "The slab's 3 methods with dispersion agree on the sign, and span 0.25 eV, or 47% of r²SCAN+rVV10's value. RPBE, without dispersion, has the same sign as r²SCAN+rVV10."}, {"quantity": "segregation energy to the third atomic layer", "definition": "As for the value before, at this site.", "eV": {"r²SCAN+rVV10": -0.37, "HSE06-D3(BJ)": -0.4, "rev-vdW-DF2": -0.19, "RPBE": -0.25}, "agreement": "The slab's 3 methods with dispersion agree on the sign, and span 0.21 eV, or 57% of r²SCAN+rVV10's value. RPBE, without dispersion, has the same sign as r²SCAN+rVV10."}, {"quantity": "segregation energy to the fourth atomic layer", "definition": "As for the value before, at this site.", "eV": {"r²SCAN+rVV10": -0.24, "HSE06-D3(BJ)": -0.26, "rev-vdW-DF2": -0.09, "RPBE": -0.13}, "agreement": "The slab's 3 methods with dispersion agree on the sign, and span 0.17 eV, or 71% of r²SCAN+rVV10's value. RPBE, without dispersion, has the same sign as r²SCAN+rVV10."}], "notes": ["HSE06-D3(BJ)'s values are less sure, since the program warned of the state “Se in the sixth atomic layer” (gap may close)."], "states": {"about": "All of these are r²SCAN+rVV10's, unless a key names another method. An atom's number is its place in the cell, and a bonded neighbour is any atom within about 1.3 times the sum of the covalent radii, which at a saddle can be a mere contact. Atoms' moments are Hirshfeld's. A slab's gap and edges are those of the whole thin slab at its k-points, surface states and underside included, so they aren't the material's own. Those points omit Γ, so they can overstate even the slab's gap, and serve only to compare states. The dipole is the whole cell's, and is positive where its positive end is on top.", "each": [{"state": "Se in the top atomic layer", "formula": "In₅₄P₅₃H₁₂Se", "forms_relaxed_by_dft": 1, "bonded_neighbours_Å": {"Se4": "In7 2.60, In16 2.64, In8 2.80"}, "bader_charges_e": {"Se4": -0.82}, "moments_muB": {"cell": 1.0, "In8": 0.51, "P5": 0.12}, "gap_eV": {"r²SCAN+rVV10": 0.9, "HSE06-D3(BJ)": 1.16}, "band_edges_from_the_vacuum_eV": {"r²SCAN+rVV10": {"highest_filled": -4.71, "lowest_empty": -3.81}, "HSE06-D3(BJ)": {"highest_filled": -4.78, "lowest_empty": -3.62}}, "dipole_e_Å": -0.06, "positions_Å": "Se4 2.06 4.23 24.18; In7 -0.16 5.44 23.58; In8 4.34 5.85 24.19; In16 2.09 2.81 21.96"}, {"state": "Se in the second atomic layer", "formula": "In₅₄P₅₃H₁₂Se", "forms_relaxed_by_dft": 2, "bonded_neighbours_Å": {"Se20": "In32 2.68, In23 2.68, In22 2.68, In8 2.85"}, "bader_charges_e": {"Se20": -0.87}, "moments_muB": {"cell": 1.0, "In8": 0.5, "P4": 0.12, "P5": 0.12}, "gap_eV": {"r²SCAN+rVV10": 0.85, "HSE06-D3(BJ)": 1.11}, "band_edges_from_the_vacuum_eV": {"r²SCAN+rVV10": {"highest_filled": -4.67, "lowest_empty": -3.82}, "HSE06-D3(BJ)": {"highest_filled": -4.74, "lowest_empty": -3.63}}, "dipole_e_Å": -0.16, "positions_Å": "In8 4.16 5.62 24.36; Se20 4.16 7.21 21.99; In22 2.01 8.81 22.07; In23 6.32 8.81 22.07; In32 4.16 5.71 19.78"}, {"state": "Se in the third atomic layer", "formula": "In₅₄P₅₃H₁₂Se", "forms_relaxed_by_dft": 2, "bonded_neighbours_Å": {"Se28": "In40 2.69, In32 2.71, In31 2.73, In16 2.83"}, "bader_charges_e": {"Se28": -0.89}, "moments_muB": {"cell": 1.0, "In7": 0.49}, "gap_eV": {"r²SCAN+rVV10": 0.65, "HSE06-D3(BJ)": 0.85}, "band_edges_from_the_vacuum_eV": {"r²SCAN+rVV10": {"highest_filled": -4.48, "lowest_empty": -3.82}, "HSE06-D3(BJ)": {"highest_filled": -4.5, "lowest_empty": -3.65}}, "dipole_e_Å": -0.31, "positions_Å": "In16 2.06 2.79 22.35; Se28 2.08 4.30 19.96; In31 -0.13 5.90 19.93; In32 4.29 5.88 19.91; In40 2.08 2.78 17.74"}, {"state": "Se in the fourth atomic layer", "formula": "In₅₄P₅₃H₁₂Se", "forms_relaxed_by_dft": 2, "bonded_neighbours_Å": {"Se44": "In56 2.69, In47 2.71, In46 2.71, In32 2.76"}, "bader_charges_e": {"Se44": -0.88}, "moments_muB": {"cell": 1.0, "In8": 0.44}, "gap_eV": {"r²SCAN+rVV10": 0.47, "HSE06-D3(BJ)": 0.62}, "band_edges_from_the_vacuum_eV": {"r²SCAN+rVV10": {"highest_filled": -4.4, "lowest_empty": -3.93}, "HSE06-D3(BJ)": {"highest_filled": -4.39, "lowest_empty": -3.76}}, "dipole_e_Å": -0.44, "positions_Å": "In32 4.16 5.70 20.09; Se44 4.16 7.27 17.82; In46 1.96 8.84 17.87; In47 6.36 8.84 17.87; In56 4.16 5.71 15.63"}, {"state": "Se in the sixth atomic layer", "formula": "In₅₄P₅₃H₁₂Se", "forms_relaxed_by_dft": 2, "bonded_neighbours_Å": {"Se68": "In80 2.69, In70 2.71, In71 2.71, In56 2.72"}, "bader_charges_e": {"Se68": -0.87}, "moments_muB": {"cell": 1.0, "In8": 0.19}, "gap_eV": {"r²SCAN+rVV10": 0.09, "HSE06-D3(BJ)": 0.14}, "band_edges_from_the_vacuum_eV": {"HSE06-D3(BJ)": {"highest_filled": -3.77, "lowest_empty": -3.63}}, "dipole_e_Å": -0.43, "positions_Å": "In56 4.16 5.70 15.92; Se68 4.16 7.27 13.69; In70 1.96 8.84 13.69; In71 6.37 8.84 13.69; In80 4.16 5.70 11.50"}]}, "run_times": ["r²SCAN+rVV10 relaxation in our DFT code, with the learned potential PET-MAD choosing the steps, 9 runs (120 atoms): 566 to 1,650 s each on 16 vCPUs (AMD EPYC, Intel Xeon).", "r²SCAN+rVV10 single point in our DFT code, with a search for lower electronic states, 9 runs (120 atoms): 277 to 1,075 s each on 16 vCPUs (AMD EPYC, AMD EPYC 9755, Intel Xeon, Intel Xeon 6975P-C).", "rev-vdW-DF2 single point in our DFT code, with a search for lower electronic states, 5 runs (120 atoms): 201 to 667 s each on 16 vCPUs (AMD EPYC, Intel Xeon).", "RPBE single point in our DFT code, with a search for lower electronic states, 5 runs (120 atoms): 348 to 473 s each on 16 vCPUs (Intel Xeon).", "HSE06-D3(BJ) single point in our DFT code, with a search for lower electronic states, 5 runs (120 atoms): 32 to 35 s each on one H100."]}